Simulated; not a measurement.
{"formula": "CaSiO3", "space_group": "C2/c", "property": "large polarons", "method": {"name": "r²SCAN, by Fröhlich's model and Feynman's solution of it, from the band masses, the Born charges and the vibrations at Γ", "program": "dft", "known_error": "In our tests on six simple semiconductors and halides, the electrons' coupling lay within 20% of the value that follows from measurements in five (listed by Devreese, arXiv:cond-mat/0004497) and was half of it in CuCl (whose measured phonon we took from memory), and holes, edges of d or f bands and compounds of Pb, Bi or Po weren't tested."}, "notes": ["Masses are in electron masses, at the polar phonons' energy from each band edge, and α is the Fröhlich coupling. The model leaves out short-range forces, which can trap a carrier whatever its α.", "The remaining notes are on the crystal's structure and ground state.", "A real form can lie above another if it is made at high pressure or temperature. DFT can also misrank two forms, as r²SCAN puts rutile above anatase, and hcp Co above bcc.", "The gap in r²SCAN is typically 20 to 30% too narrow, by our tests."], "caution": "The crystal's structure or ground state is in some doubt; see the notes after the results.", "values": {"electron_frohlich_coupling": 2.91, "electron_polaron_binding_meV": 174, "electron_polaron_mass_m_e": 0.91, "hole_frohlich_coupling": 8.82, "hole_polaron_binding_meV": null, "hole_polaron_mass_m_e": null, "mean_longitudinal_polar_phonon_meV": 57}, "structure": {"cell": {"a": 6.826, "b": 11.846, "c": 19.59, "beta": 90.65}, "sites": [["Ca", "4a", 0, 0, 0], ["Ca", "4e", 0, 0.0045, 0.25], ["Ca", "4e", 0, 0.3288, 0.25], ["Ca", "4e", 0, 0.6578, 0.25], ["Ca", "8f", 0.0111, 0.3355, 0.5004], ["Si", "8f", 0.0933, 0.1703, 0.6279], ["Si", "8f", 0.2016, 0.2027, 0.1222], ["Si", "8f", 0.2066, 0.4615, 0.1249], ["O", "8f", 0.0517, 0.0574, 0.8739], ["O", "8f", 0.0561, 0.2815, 0.8748], ["O", "8f", 0.1096, 0.3327, 0.1237], ["O", "8f", 0.1452, 0.1491, 0.1936], ["O", "8f", 0.1523, 0.1546, 0.0479], ["O", "8f", 0.1547, 0.4876, 0.6974], ["O", "8f", 0.1581, 0.4849, 0.5524], ["O", "8f", 0.1911, 0.1721, 0.7022], ["O", "8f", 0.2009, 0.1703, 0.5565]], "relaxed_in": "r²SCAN", "starting_structure": "a measured one from the Crystallography Open Database"}, "ground_state": {"method": "r²SCAN", "program": "dft", "energy_above_hull_meV_per_atom": 17, "magnetic_order": "none"}, "notes_on_the_results": {"notes": ["ε∞ is 2.72 and ε₀ is 9.16, and 1/ε∞ − 1/ε₀, as a mean over directions, is 0.258. The longitudinal polar modes that screen most lie between 24 and 139 meV. One mean stands for them only roughly.", "Electrons, at Γ: the conductivity mass is 0.49, and α uses ⟨√m⟩² = 0.49. Summed over the polar modes, α is 2.91, and with a mean phonon of 57 meV the length √(ħ/2mω) is 11.7 Å. The polaron is bound by 174 meV, and its mass is 0.91.", "Holes, at Γ: the conductivity mass is 5.9, and α uses ⟨√m⟩² = 4.4, over 2 bands. Summed over the polar modes, α is 8.82, and with a mean phonon of 57 meV the length √(ħ/2mω) is 3.9 Å. The polaron is bound by 639 meV, and its mass is 340. The bands' mixing, which is left out, would make the polaron heavier. The polaron's binding and mass count as no value, since so strongly coupled a carrier may well trap itself and hop, which a large polaron's model doesn't describe.", "Each band within 0.12 eV of an edge is calculated out to 0.4 Å⁻¹ from it, and interpolated smoothly between the calculated directions. The conductivity mass is from the carriers' mean squared speed in those bands, by Boltzmann's weights. Their kT is set to two fifths of the phonons' energy, so that a parabolic band's current would be carried at that energy.", "For the coupling and the range of masses, a band is taken as a parabola in each direction, which understates α and the polaron's mass where it flattens further out. Where it doesn't reach the phonons' energy, the parabola is fitted where it comes nearest to that, and is rough. In the coupling, a split-off band counts by its Boltzmann factor at 300 K, or is left out if it's over 0.04 eV away and flat in some direction. A polaron's mass is the conductivity mass times the factor that Feynman's whole solution gives for the ellipsoid that best fits its band.", "The remaining notes are on the crystal's structure and ground state.", "The crystal lies 17 meV per atom above another structure of this formula, a measured one (COD 9005777) in space group P-1."]}, "run_times": {"this_property": ["r²SCAN DFPT Γ-point phonons, permittivity and Born charges with their ground state (60 atoms, 12 k-points, further k-points of its own for the field's response): 4.5 min on 16 vCPUs (AMD EPYC).", "r²SCAN single point with band energies (60 atoms, 12 k-points, bands at 105 k-points): 1.8 min on 16 vCPUs (Intel Xeon).", "Together these used 1.7 vCPU-hours."]}}